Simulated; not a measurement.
{"formula": "EuZn13", "space_group": "Fm-3c", "property": "Mössbauer parameters", "of": {"nucleus": "151Eu"}, "method": {"name": "r²SCAN", "program": "dft", "known_error": "In our tests its isomer shifts missed 26 measured ones by 1.3 mm/s on average, of a range of 14."}, "notes": ["The parameters are for atoms at rest. Velocities are for the γ ray of 21.54 keV.", "The isomer shift is against EuF₃, from the density at the nucleus by a straight line that is fitted to the measured shifts of 26 sites. It spreads the shifts of Eu(II) about half as widely again as they are measured. For Eu(III) it has held only in oxides and a fluoride. Beside Cl and Br, r²SCAN left that ion partly divalent, and its shift 4 mm/s too low.", "In a metal, Eu that is really trivalent or of intermediate valence can come out too nearly divalent, with a shift that is several mm/s too low.", "The remaining notes are on the crystal's structure and ground state.", "r²SCAN puts Eu's filled 4f levels too high, which narrows the gap of a compound of divalent Eu or closes it, and its volume can be 5% too small.", "r²SCAN can choose the wrong magnetic order in a metal."], "structure": {"cell": {"a": 12.045}, "sites": [["Eu", "8a", 0.25, 0.25, 0.25], ["Zn", "8b", 0, 0, 0], ["Zn", "96i", 0, 0.1202, 0.1793]], "relaxed_in": "r²SCAN", "starting_structure": "a measured one from the Crystallography Open Database"}, "values": {"sites": {"Eu": {"isomer_shift_mm_per_s": -11.6, "quadrupole_coupling_mm_per_s": 0}}}, "ground_state": {"method": "r²SCAN", "program": "dft", "energy_above_hull_meV_per_atom": 1, "magnetic_order": "ferromagnetic"}, "notes_on_the_results": {"notes": ["No hyperfine field is given, since in our tests at Eu and Gd its contact part was 3 to 8 times the whole measured field."]}, "run_times": {"this_property": ["r²SCAN single point with electric field gradients, 2 runs (28 atoms, spin-polarised): 40 s (5×5×5 k-mesh) and 50 s (6×6×6 k-mesh) on 16 vCPUs (AMD EPYC)."]}}